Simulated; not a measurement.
{"formula": "Sc6IrSb2", "space_group": "P-62m", "property": "magnetic ordering temperature, exchange couplings and magnons", "method": {"name": "r²SCAN linear response, with a classical Monte Carlo", "program": "The DFT code and UppASD 6.0.2"}, "notes": ["The spins are turned slightly, with all the electrons free to relax, and the energy is mapped on E = −Σ J e·e over pairs of unit vectors, so a positive J favours parallel spins.", "The Curie–Weiss temperature is much rougher than an ordering temperature, and can have the wrong sign where couplings compete.", "A coupling's neighbours are the number of such pairs that an atom of its first site has, on average.", "An element's sites are numbered as they come in the structure.", "The values leave out spin–orbit coupling."], "caution": "Some of these results are doubtful; see the notes after them.", "structure": {"cell": {"a": 7.682, "c": 3.946}, "sites": [["Sc", "3f", 0.3928, 0, 0], ["Sc", "3g", 0.7611, 0, 0.5], ["Ir", "1a", 0, 0, 0], ["Sb", "2d", "1/3", "2/3", 0.5]], "relaxed_in": "r²SCAN", "starting_structure": "a calculated one, made by putting other elements into a structure from the Materials Project or the Crystallography Open Database and relaxing it with the learned potential PET-OMat"}, "values": {"curie_temperature_K": 153, "mean_field_temperature_K": 251, "curie_weiss_temperature_K": 251, "model_keeps_the_order": true, "magnon_bandwidth_meV": 222, "mean_spins_with_what_they_induce_μB": {"Sc1": 1.06}, "chief_couplings": [{"pair": "Sc1–Sc1", "distance_Å": 3.95, "neighbours": 2, "J_meV": 17.4}, {"pair": "Sc1–Sc1", "distance_Å": 4.1, "neighbours": 4, "J_meV": 4.8}, {"pair": "Sc1–Sc1", "distance_Å": 5.23, "neighbours": 2, "J_meV": -5.7}, {"pair": "Sc1–Sc1", "distance_Å": 5.69, "neighbours": 8, "J_meV": 2.7}, {"pair": "Sc1–Sc1", "distance_Å": 6.55, "neighbours": 4, "J_meV": -0.8}, {"pair": "Sc1–Sc1", "distance_Å": 7.68, "neighbours": 2, "J_meV": -0.8}, {"pair": "Sc1–Sc1", "distance_Å": 7.68, "neighbours": 4, "J_meV": 0.7}, {"pair": "Sc1–Sc1", "distance_Å": 7.89, "neighbours": 2, "J_meV": -2.1}]}, "ground_state": {"method": "r²SCAN", "program": "dft", "energy_above_hull_meV_per_atom": 5, "magnetic_order": "ferromagnetic", "kind_of_order_is_decided_in_this_method": false}, "notes_on_the_results": {"notes": ["In this calculation it is a metal. The moments on Sc2 (0.41 μB), Ir (0.13 μB) and Sb (0.13 μB) count as induced, and not as spins. Induced moments are by Hirshfeld's partitioning.", "All of one atom's couplings add up to: Sc1 +64.8 meV. The model fades them out between 12 and 24 Å, and each sum is of the faded ones, though the chief couplings are given whole.", "In the model this order is stable against every small turn, so no spiral, canting or other order lies lower.", "Moments this small change their size as they turn, which the model leaves out, so the temperatures may be wrong by a factor of two or more. Couplings that oppose this order cancel 32% of those that favour it. The Monte Carlo's figure is sensitive to errors in that share.", "The magnons are from linear spin-wave theory without anisotropy, and the stiffness D of ħω = Dq² is 172 meV Å², the geometric mean of three principal values that run from 150 to 220. That is an exchange stiffness A of 1.1 pJ/m. But the long waves depend too much on distant couplings for that to be given as a value. The higher magnons would be broadened by the electrons' spin flips. The model holds these small moments at a fixed size, so its magnons may be far off.", "The response is on a k-mesh of 637 points, with a smearing of 0.1 eV.", "A metal's distant couplings converge slowly. In our test on 142 metals of up to 16 atoms, by the force theorem, a k-mesh 1.5 times as fine, with the couplings faded out by 36 Å, changed the mean-field temperature by a median 1%. It changed those stiffnesses and magnon speeds that we would give as values by a median 3%, and one in ten by over 14%, and it reversed the order's stability against small turns in 9 of the metals.", "The remaining notes are on the crystal's structure and ground state.", "The magnetic order is undecided, since the lowest states are too close to rank with confidence. DFT often gives a metal weak moments that the real one lacks, so this one's may not be real."]}, "run_times": {"this_property": ["r²SCAN single point (9 atoms, 112 k-points, spin-polarised, light settings): 19 s on 4 vCPUs (AMD EPYC).", "r²SCAN single point with exchange couplings (9 atoms, 637 k-points, spin-polarised): 31 min on 16 vCPUs (Intel Xeon).", "UppASD, classical Heisenberg Monte Carlo temperature scan with the model's ground state and spin waves (3 spins and 1,290 couplings per cell, supercells of some thousands of spins): 6.2 min on 2 vCPUs (AMD EPYC).", "Together these used 8.4 vCPU-hours."]}}